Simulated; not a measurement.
{"material": "amorphous As₂₃Ga₂₃Ge₂₁Se₃₃", "family": "infrared chalcogenide glasses", "design": {"base": "Se", "second": "Ga", "second_percent": 23, "third": "As", "third_percent": 23, "fourth": "Ge", "fourth_percent": 21}, "nominal_atomic_percent": {"As": 23.0, "Ga": 23.0, "Ge": 21.0, "Se": 33.0}, "method": "One cell of this glass, which learned potentials quenched from the melt and DFT then relaxed. One cell's values scatter about the glass's. The melts were cooled under a load, which was chosen to bring six trial glasses near their measured densities. So fast a quench leaves more disorder than a real glass has, and the composition may really crystallise or unmix. VASP then calculated the cells in r²SCAN+rVV10 at one k-point, without spin. A learned potential proposes how the ions follow a strain or a field, and directions in which it slides are pinned. That can leave one cell's modulus a fifth too high. The moduli are Voigt's averages, an upper bound. Neighbours are counted within 0.4 Å of the sum of their covalent radii but not across four-membered rings, and their means are over the atoms. The mean bond length averages each kind of bond's median. The formation energy is from the elements' crystals and molecules, with no correction. The electrons' responses are plain r²SCAN's. The spectrum is of independent electrons on a finer mesh, with the empty bands raised by HSE06's shift. Tauc's line is fitted where α is 100,000 to 400,000 per cm. The index is at 1550 nm, from that spectrum alone. The index leaves out the defects' absorption, below the Tauc gap or under 0.25 eV in r²SCAN. A nearly gapless cell's index can be a fifth from the others'.", "check_against_measurements": {"summary": "Against measurements on chalcogenide films and glasses, this method's mean error, and its root-mean-square error in a change, were: density 3% low and 4% (32 cases, and 1 with no value); Young's modulus 14% low and 20% (32 cases); index 7% high and 11% (18 cases); dielectric constant κ 4% high and 24% (8 cases, and 2 with no value); Tauc gap 22% low and 29% (27 cases). Over amorphous materials of all sorts, they were 1% high and 2% for 50 bond lengths, and 1% high and 13% for 53 coordination numbers. Between like materials the Tauc gap did no better than predicting no change. There were too few cases to judge dielectric constant κ. No formation energy or thermal conductivity was compared.", "properties": {"density": {"bar": "met", "least_change_taken_as_resolved": "10%"}, "Young's modulus": {"bar": "missed, with an error in a change of 20%, against a bar of 13% and 44% for predicting no change", "least_change_taken_as_resolved": "22%"}, "refractive index": {"bar": "missed, with an error in a change of 11%, against a bar of 3.5% and 22% for predicting no change", "least_change_taken_as_resolved": "13%"}, "mean bond length": {"bar": "missed, with an error in a change of 2.7% among films, against a bar of 2% and 22% for predicting no change", "least_change_taken_as_resolved": "4%"}, "mean coordination number": {"bar": "missed, with an error in a change of 13% (15% among films), against a bar of 10% and 69% for predicting no change", "least_change_taken_as_resolved": "17%"}}, "failed": {"Tauc gap, between like materials": "an error in a change of 29%, against a bar of 9% and 24% for predicting no change"}}, "atoms_in_the_cell": {"As": 23, "Ga": 23, "Ge": 21, "Se": 33}, "density_g_per_cm3": 4.951, "youngs_modulus_gpa": 46.367, "mean_coordination": 3.36, "mean_bond_length_angstrom": 2.461, "formation_energy_ev_per_atom": -0.246, "static_dielectric_constant": 17.343, "refractive_index": 3.458, "tauc_gap_ev": 1.174, "bulk_modulus_gpa": 31.245, "shear_modulus_gpa": 18.507, "electronic_dielectric_constant": 11.794, "hse06_gap_between_levels_at_gamma_ev": 0.56, "failures": [], "structure_from_the_learned_potential": {"cubic_cell_side_angstrom": 13.56, "positions_angstrom": {"As": [[9.863, 5.798, 6.36], [7.596, 0.445, 2.88], [2.833, 12.465, 11.475], [6.969, 13.129, 13.156], [0.294, 4.375, 9.439], [13.164, 7.467, 4.69], [11.236, 4.818, 4.6], [3.238, 0.044, 7.459], [3.94, 11.752, 2.755], [12.224, 7.427, 9.217], [3.948, 2.531, 2.707], [2.427, 11.821, 0.801], [4.056, 4.498, 9.618], [2.241, 3.405, 8.349], [10.372, 12.203, 0.141], [0.641, 4.385, 12.013], [6.253, 0.506, 6.681], [11.077, 9.311, 7.999], [3.314, 3.067, 5.106], [2.931, 5.462, 4.615], [1.811, 1.134, 9.192], [2.66, 8.195, 10.887], [3.713, 0.342, 3.885]], "Ga": [[3.791, 9.92, 5.718], [0.965, 9.875, 0.749], [8.004, 6.015, 4.718], [3.518, 7.499, 13.049], [11.707, 0.063, 12.168], [7.568, 11.717, 11.172], [7.491, 0.946, 8.756], [9.895, 3.73, 7.732], [8.487, 7.55, 10.442], [6.135, 12.247, 1.772], [6.527, 5.716, 12.705], [9.101, 3.695, 11.299], [4.767, 6.424, 5.824], [11.072, 7.978, 5.938], [7.221, 9.281, 4.157], [12.597, 5.942, 2.81], [5.757, 1.516, 12.362], [7.377, 8.983, 0.168], [0.832, 11.564, 10.322], [9.951, 2.955, 3.96], [3.176, 4.071, 11.906], [11.517, 12.671, 4.329], [3.143, 6.733, 8.98]], "Ge": [[13.037, 3.79, 5.873], [5.701, 2.747, 5.753], [0.895, 5.8, 5.95], [12.419, 3.127, 13.518], [0.047, 2.516, 3.838], [0.536, 13.118, 1.617], [8.186, 0.127, 5.257], [0.081, 12.851, 5.744], [0.781, 6.556, 8.275], [13.257, 0.721, 7.99], [0.13, 8.19, 11.074], [2.046, 11.545, 6.713], [0.627, 9.718, 4.407], [6.348, 2.483, 3.392], [12.206, 2.984, 8.128], [4.24, 12.792, 9.517], [11.943, 11.993, 2.016], [13.494, 6.567, 12.947], [3.933, 10.271, 11.346], [9.051, 0.761, 0.639], [1.28, 0.429, 3.83]], "Se": [[5.396, 1.312, 9.957], [9.808, 1.821, 6.062], [3.527, 1.944, 12.974], [9.439, 8.188, 4.096], [11.526, 6.411, 0.712], [7.804, 10.47, 2.052], [6.023, 7.172, 3.83], [5.711, 10.784, 9.725], [11.105, 2.323, 11.375], [6.234, 6.784, 10.62], [10.084, 5.849, 11.123], [6.052, 10.779, 5.561], [4.309, 5.379, 0.152], [4.529, 8.111, 7.494], [7.324, 3.391, 12.904], [12.645, 9.681, 2.228], [4.896, 9.5, 13.483], [11.506, 1.463, 2.897], [8.756, 9.659, 11.878], [0.67, 4.18, 2.249], [8.934, 12.836, 9.597], [0.254, 0.958, 13.175], [8.101, 4.138, 2.939], [1.205, 10.114, 8.438], [13.2, 10.263, 12.158], [2.817, 8.741, 3.856], [1.582, 7.506, 0.976], [6.446, 4.831, 6.646], [7.86, 6.794, 0.774], [9.579, 11.811, 5.474], [8.808, 8.452, 8.235], [12.35, 12.764, 9.815], [8.035, 3.32, 9.156]]}}, "structure_relaxed_by_dft": {"cubic_cell_side_angstrom": 13.574, "positions_angstrom": {"As": [[9.838, 5.785, 6.365], [7.597, 0.461, 2.837], [2.855, 12.498, 11.505], [6.969, 13.122, 13.102], [0.213, 4.3, 9.4], [13.153, 7.512, 4.699], [11.214, 4.831, 4.58], [3.201, 0.054, 7.448], [3.953, 11.771, 2.724], [12.296, 7.451, 9.238], [3.908, 2.613, 2.655], [2.438, 11.823, 0.783], [4.013, 4.473, 9.73], [2.248, 3.413, 8.328], [10.414, 12.182, 0.104], [0.674, 4.455, 12.194], [6.223, 0.51, 6.673], [11.125, 9.334, 8.008], [3.28, 3.076, 5.088], [2.937, 5.445, 4.598], [1.745, 1.136, 9.132], [2.707, 8.154, 10.993], [3.754, 0.373, 3.814]], "Ga": [[3.796, 9.935, 5.789], [0.957, 9.907, 0.763], [7.961, 5.983, 4.702], [3.576, 7.528, 13.186], [11.718, 0.109, 12.177], [7.537, 11.673, 11.14], [7.474, 0.939, 8.745], [9.934, 3.713, 7.747], [8.53, 7.535, 10.425], [6.141, 12.273, 1.726], [6.563, 5.721, 12.701], [9.154, 3.676, 11.3], [4.748, 6.429, 5.846], [11.042, 7.968, 5.951], [7.197, 9.282, 4.155], [12.584, 5.988, 2.832], [5.763, 1.529, 12.337], [7.417, 8.992, 0.158], [0.834, 11.609, 10.366], [9.942, 2.937, 3.981], [3.143, 4.122, 12.061], [11.506, 12.679, 4.31], [3.114, 6.696, 9.041]], "Ge": [[13.031, 3.818, 5.825], [5.682, 2.754, 5.725], [0.895, 5.825, 5.934], [12.518, 3.193, 0.071], [0.048, 2.489, 3.873], [0.556, 13.131, 1.598], [8.15, 0.106, 5.232], [0.073, 12.759, 5.725], [0.775, 6.476, 8.275], [13.211, 0.703, 7.924], [0.175, 8.17, 11.166], [2.059, 11.548, 6.781], [0.611, 9.775, 4.374], [6.328, 2.502, 3.359], [12.236, 2.979, 7.999], [4.222, 12.798, 9.497], [11.958, 12.025, 1.984], [0.03, 6.589, 13.087], [3.934, 10.277, 11.363], [9.063, 0.738, 0.585], [1.305, 0.398, 3.823]], "Se": [[5.373, 1.315, 9.935], [9.754, 1.784, 6.056], [3.567, 1.937, 13.024], [9.411, 8.193, 4.101], [11.552, 6.502, 0.744], [7.806, 10.487, 2.054], [5.992, 7.181, 3.816], [5.67, 10.745, 9.692], [11.187, 2.375, 11.386], [6.276, 6.78, 10.604], [10.158, 5.817, 10.971], [6.077, 10.788, 5.606], [4.412, 5.425, 0.253], [4.516, 8.114, 7.542], [7.356, 3.373, 12.898], [12.63, 9.704, 2.224], [4.941, 9.567, 13.5], [11.518, 1.435, 2.938], [8.772, 9.663, 11.863], [0.666, 4.205, 2.325], [8.903, 12.825, 9.583], [0.264, 0.962, 13.198], [8.115, 4.149, 2.92], [1.241, 10.112, 8.512], [13.221, 10.289, 12.189], [2.806, 8.754, 3.957], [1.661, 7.6, 1.112], [6.437, 4.838, 6.653], [7.941, 6.801, 0.726], [9.564, 11.798, 5.458], [8.829, 8.532, 8.246], [12.361, 12.791, 9.808], [8.053, 3.301, 9.153]]}}, "run_times": ["melt and quench on a learned NEP in LAMMPS, and an anneal on PET-MAD-S 1.6, 6 runs (100 atoms): 996 to 1,182 s each on 4 vCPUs (AMD EPYC).", "r²SCAN+rVV10 relaxation in VASP, 6 runs (100 atoms): 388 to 793 s each on 16 vCPUs (AMD EPYC, Intel Xeon).", "r²SCAN response to a field in VASP, 4 runs (100 atoms): 1,309 to 1,713 s each on 16 vCPUs (AMD EPYC).", "r²SCAN+rVV10 force constants in VASP, 4 runs (100 atoms): 352 to 1,082 s each on 16 vCPUs (AMD EPYC, Intel Xeon).", "r²SCAN+rVV10 elastic constants in VASP, 6 runs (100 atoms): 592 to 1,141 s each on 16 vCPUs (AMD EPYC).", "HSE06 levels in VASP, 4 runs (100 atoms): 139 to 190 s each on 16 vCPUs (AMD EPYC).", "r²SCAN optical spectrum in VASP, 4 runs (100 atoms): 360 to 567 s each on 16 vCPUs (AMD EPYC)."]}